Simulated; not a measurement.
{"formula": "EuMg2H6", "space_group": "P4/mmm", "property": "Bader charges", "method": {"name": "r²SCAN, with Bader's analysis of the density", "program": "our DFT code", "known_error": "In our tests on over 100 crystals, our DFT code's and VASP's mean charges of an element differed by 0.01 e in the median, and by about 0.3 e at most, in perchlorates, where our DFT code's match a calculation with all the electrons."}, "notes": ["Sites are numbered by element in the order of the structure's list, and are given only where an element's atoms differ by 0.05 e or more.", "A Bader charge is not an oxidation state: in a salt it's usually smaller, and in an alloy it also counts how the atoms share the space.", "Our own script averages the atoms' charges, and gives any maximum of the density on a bond between two like atoms of a non-metal or metalloid to those atoms.", "Electrons between the atoms, as in an electride, count as an atom's unless the density has a maximum there.", "The remaining notes are on the crystal's structure and ground state.", "r²SCAN can make the volume of a compound of divalent Eu 5% too small.", "r²SCAN can choose the wrong magnetic order in a metal."], "caution": "The crystal's structure or ground state is in some doubt; see the notes after the results.", "structure": {"cell": {"a": 3.725, "c": 7.962}, "sites": [["Eu", "1a", 0, 0, 0], ["Mg", "2h", 0.5, 0.5, 0.2738], ["H", "1c", 0.5, 0.5, 0], ["H", "1d", 0.5, 0.5, 0.5], ["H", "4i", 0, 0.5, 0.208]], "relaxed_in": "r²SCAN", "starting_structure": "a calculated one from the Materials Project"}, "values": {"mean_charges_e": {"Eu": 1.43, "Mg": 1.67, "H": -0.79}, "charges_of_unlike_sites_e": {"H1": -0.73, "H2": -0.82, "H3": -0.8}, "mean_basin_volumes_Å3": {"Eu": 18.5, "Mg": 6.1, "H": 12.9}}, "ground_state": {"method": "r²SCAN", "program": "our DFT code", "energy_above_hull_meV_per_atom": 0, "magnetic_order": "ferromagnetic", "kind_of_order_is_decided_in_this_method": false}, "notes_on_the_results": {"notes": ["The basins leave out 2% of the cell, where the density is under 0.001 electrons per bohr³.", "The remaining notes are on the crystal's structure and ground state.", "The magnetic order is undecided, since the lowest states are too close to rank with confidence.", "The gap depends on the order: in r²SCAN and on the same k-points, another state, with opposed spins and no net moment, has a gap of 0.21 eV.", "r²SCAN puts europium's filled 4f states too high, which often closes a gap, and then makes its magnetic order unreliable. In that functional the crystal's electrons nearly fill whole bands, so the real one may well be a semiconductor."]}, "run_times": {"this_property": ["Our DFT code, r²SCAN single point with Bader charges (9 atoms, 784 k-points, spin-polarised): 42 s on 4 vCPUs (AMD EPYC)."]}}